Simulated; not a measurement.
{"formula": "Ca2MgPtO6", "space_group": "P2_1/c", "property": "relaxed structure and formation energy", "method": {"name": "r²SCAN", "program": "our DFT code", "known_error": "On oxides and halides in our tests, it missed measured formation enthalpies by 0.07 eV per atom and volumes by 1% on average. Its competing phases and elements may have used any of our builds. Put on one zero, their energies agreed within 0.13 meV per atom in nine of ten, but about one magnetic run in fifty ended in another state."}, "notes": ["A learned potential took the relaxation's first steps, and DFT finished it. No distortion of lower symmetry was looked for, except any that an order of spins or orbitals brings, so the crystal may be unstable against one.", "The values with spin–orbit coupling rest on a further run, with no atom moved and the spins started along c. All the others leave it out. In our tests on six compounds, our DFT code and VASP differed by 0.01 eV per atom on average in the coupling's effect on the formation energy.", "The hull is built from a list of measured and predicted phases of these elements, in the same method. Most of those were relaxed by a learned potential and then loosely by DFT, which in a few left the potential's cell as it was.", "In our tests the cohesive energies of 22 transition metals missed by 0.4 eV per atom on average, and a compound carries its elements' errors in proportion.", "The states at the Fermi level are averaged over about 0.1 eV.", "A label such as O1 counts that element's sites, in the structure's order.", "The formation energy is relative to fcc Ca, hcp Mg, fcc Pt and O₂ molecules.", "Our list of phases has no other structure of this formula, so none was compared.", "Without a U, r²SCAN can turn an insulating oxide or halide with moments into a metal.", "The magnetic orders were compared without spin–orbit coupling, which is strong on Pt, and can change which is lowest.", "r²SCAN can give a metal moments that are too large, or that the real one lacks, and can choose the wrong order."], "caution": "Some of these results are doubtful; see the notes after them.", "structure": {"cell": {"a": 5.389, "b": 5.566, "c": 9.383, "beta": 125.02}, "sites": [["Ca", "4e", 0.262, 0.0571, 0.7483], ["Mg", "2a", 0, 0, 0], ["Pt", "2d", 0.5, 0, 0.5], ["O", "4e", 0.1639, 0.027, 0.2559], ["O", "4e", 0.2531, 0.6964, 0.0462], ["O", "4e", 0.3576, 0.2105, 0.0497]], "relaxed_in": "r²SCAN", "before_relaxation": {"source": "a calculated one from the Alexandria database", "space_group": "P2_1/c", "cell": {"a": 5.454, "b": 5.633, "c": 9.493, "beta": 125.02}, "sites": [["Ca", "4e", 0.2618, 0.0578, 0.7483], ["Mg", "2a", 0, 0, 0], ["Pt", "2d", 0.5, 0, 0.5], ["O", "4e", 0.1597, 0.0291, 0.2551], ["O", "4e", 0.2527, 0.6959, 0.0481], ["O", "4e", 0.3605, 0.2085, 0.0514]]}}, "values": {"formation_energy_eV_per_atom": -2.112, "energy_above_hull_meV_per_atom": 51, "cohesive_energy_eV_per_atom": 4.97, "band_gap_eV": 0.0, "states_at_fermi_level_per_eV_per_atom": 0.35, "unenhanced_sommerfeld_coefficient_mJ_per_K2_per_mol_of_atoms": 0.83, "density_g_per_cm3": 5.7, "volume_Å3_per_atom": 11.52, "magnetic_order": "ferromagnetic", "kind_of_order_is_decided_in_this_method": true, "net_moment_μB_per_formula_unit": 2.0, "formation_energy_with_spin_orbit_eV_per_atom": -2.133, "band_gap_with_spin_orbit_eV": 0.0, "states_at_fermi_level_with_spin_orbit_per_eV_per_atom": 0.33, "dimensions_of_bonding": 3, "is_polar": false, "nearest_neighbours_Å": {"Pt–O": 1.95, "Mg–O": 2.03, "Ca–O": 2.32}, "neighbours": {"Ca": "8 O at 2.32 to 2.71 Å [1 more O at 3.15 Å]", "Mg": "6 O (2 at 2.03, 2 at 2.06 and 2 at 2.07 Å) [MgO₆ octahedron]", "Pt": "6 O at 1.95 Å [PtO₆ octahedron]", "O1": "1 Pt at 1.95 Å, 1 Mg at 2.03 Å and 2 Ca at 2.32 and 2.38 Å", "O2": "1 Pt at 1.95 Å, 1 Mg at 2.06 Å and 3 Ca (1 at 2.34, 1 at 2.58 and 1 at 2.67 Å)", "O3": "1 Pt at 1.95 Å, 1 Mg at 2.07 Å and 3 Ca (1 at 2.36, 1 at 2.55 and 1 at 2.71 Å)"}, "shortest_distances_of_other_pairs_Å": {"Ca–Mg": 3.12, "Ca–Pt": 3.13, "Ca–Ca": 3.77, "Mg–Pt": 3.84}, "lowest_mixture_of_other_formulas": [{"formula": "Ca5Pt3O12", "space_group": "P-62m", "share_of_atoms": 0.667, "formation_energy_eV_per_atom": -2.027, "structure_is_from": "our own calculations"}, {"formula": "MgO", "space_group": "Fm-3m", "share_of_atoms": 0.2, "formation_energy_eV_per_atom": -2.973, "structure_is_from": "the Materials Project"}, {"formula": "CaO2", "space_group": "C2/c", "share_of_atoms": 0.1, "formation_energy_eV_per_atom": -2.161, "structure_is_from": "OQMD"}, {"formula": "O2", "space_group": "C2/m", "share_of_atoms": 0.033, "formation_energy_eV_per_atom": -0.028, "structure_is_from": "the Materials Project"}], "energy_above_that_mixture_meV_per_atom": 51}, "notes_on_the_results": {"notes": ["Through its 8 O, Ca shares faces with 1 Mg and 1 Pt, edges with 4 Ca, 2 Mg and 2 Pt, and corners with 6 Ca, 1 Mg and 1 Pt. Through its 6 O, Mg shares faces with 2 Ca, edges with 4 Ca, and corners with 2 Ca and 6 Pt. Through its 6 O, Pt shares faces with 2 Ca, edges with 4 Ca, and corners with 2 Ca and 6 Mg.", "By the formula's charges, its Pt has four 5d electrons, and in an octahedron spin–orbit coupling usually leaves such an ion with no moment (J = 0). So the real crystal may well have no moments on Pt, and no order of them. In our tests K₂OsBr₆ and Ba₂YIrO₆ kept their moments even with the coupling, though both are really non-magnetic (Warzanowski et al., doi:10.1103/PhysRevB.108.125120, 2023; and Hammerath et al., arXiv:1707.06027, 2017).", "Spin–orbit coupling takes its largest spin moment from 0.57 to 0.39 μB."]}, "run_times": {"relaxation_and_ground_state": ["The learned potential PET-MAD, first guess at the structure, which DFT may not use (20 atoms): 21 s on 4 vCPUs (AMD EPYC).", "Our DFT code, r²SCAN single point, 2 runs (20 atoms): 13 s (120 k-points, light settings) and 20 s (36 k-points, spin-polarised) on 4 vCPUs (AMD EPYC).", "Our DFT code, r²SCAN single point, 19 runs (spin-polarised): from 11 s (20 atoms, 120 k-points, light settings) to 3.2 min (40 atoms, 240 k-points) on 16 vCPUs, summing to 14 min.", "Our DFT code, r²SCAN relaxation, 4 runs (spin-polarised): from 22 s (20 atoms, 180 k-points, 5 steps) to 1.8 min (40 atoms, 240 k-points, 5 steps) on 16 vCPUs (AMD EPYC), summing to 4.3 min.", "Our DFT code, r²SCAN single point with band energies, 3 runs (20 atoms, 480 k-points, spin-polarised): from 40 s (bands at 30 k-points) to 70 s (bands at 272 k-points) on 16 vCPUs (AMD EPYC), summing to 2.5 min.", "Our DFT code, r²SCAN single point with density of states (20 atoms, 90 k-points, 720-point k-mesh for the density of states, spin-polarised): 37 s on 16 vCPUs (AMD EPYC).", "Our DFT code, r²SCAN+SOC single point with density of states (20 atoms, 90 k-points, 720-point k-mesh for the density of states): 4.6 min on 16 vCPUs (AMD EPYC).", "Together these used 7.0 vCPU-hours."]}}